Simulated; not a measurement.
{"formula": "BeZnSi2P4", "space_group": "I-4", "property": "Seebeck coefficient against doping and temperature", "of": {"carriers": "holes"}, "method": {"name": "Boltzmann equation at a constant relaxation time, on r²SCAN's bands with spin–orbit coupling", "program": "The DFT code and BoltzTraP2 26.3.1"}, "notes": ["BoltzTraP2 interpolated the bands from 483 k-points that symmetry leaves distinct, and misses further points near the edges by about 1 meV.", "Each mass is that of one parabolic band with as many holes and the same conductivity or Seebeck coefficient.", "The values without an axis are for grains of all orientations side by side.", "While one sign of carrier conducts, the coefficient depends on how the relaxation time changes with energy, and not on its length. The second set of values has scattering in proportion to the density of states, which in doped crystals missed measurements by more, nearly always falling short, and sometimes had the wrong sign.", "The highest power factor is sought among the dopings of 10¹⁷ to 10²¹ per cm³ that give the coefficient the carriers' own sign, and leave the Fermi level within 0.5 eV of the gap.", "Doping only moves the Fermi level in the static crystal's bands, which is crude at 10²¹ per cm³. Phonon drag and polarons are left out, and whether the crystal can be so doped or so heated isn't calculated.", "The remaining notes are on the crystal's structure and ground state.", "The gap in r²SCAN is typically 20 to 30% too narrow, by our tests."], "caution": "Some of these results are doubtful; see the notes after them.", "structure": {"cell": {"a": 5.242, "c": 10.356}, "sites": [["Be", "2a", 0, 0, 0], ["Zn", "2c", 0, 0.5, 0.25], ["Si", "2b", 0, 0, 0.5], ["Si", "2d", 0, 0.5, 0.75], ["P", "8g", 0.2372, 0.2519, 0.8803]], "relaxed_in": "r²SCAN", "starting_structure": "a calculated one from the Open Quantum Materials Database"}, "values": {"net_doping_per_cm3": [1e+18, 1e+19, 1e+20, 1e+21], "seebeck_coefficient_microvolt_per_K": {"300 K": [552, 357, 180, 54], "600 K": [657, 459, 266, 102], "900 K": [712, 514, 319, 141]}, "seebeck_coefficient_with_scattering_by_density_of_states_microvolt_per_K": {"300 K": [441, 255, 118, 30], "600 K": [578, 382, 201, 59], "900 K": [642, 445, 253, 87]}, "seebeck_coefficient_by_axis_microvolt_per_K": {"a": {"300 K": [551, 356, 179, 54], "600 K": [656, 459, 266, 102], "900 K": [712, 515, 319, 142]}, "c": {"300 K": [555, 360, 182, 53], "600 K": [657, 460, 266, 100], "900 K": [712, 514, 318, 140]}}, "conductivity_over_relaxation_time_1e18_per_ohm_m_s": {"300 K": [0.054, 0.54, 5.4, 53], "600 K": [0.054, 0.54, 5.3, 51], "900 K": [0.052, 0.52, 5.1, 48]}, "conductivity_over_relaxation_time_by_axis_1e18_per_ohm_m_s": {"a": {"300 K": [0.054, 0.54, 5.4, 53], "600 K": [0.053, 0.53, 5.3, 51], "900 K": [0.052, 0.52, 5.1, 48]}, "c": {"300 K": [0.053, 0.53, 5.4, 53], "600 K": [0.054, 0.54, 5.4, 51], "900 K": [0.052, 0.52, 5.1, 48]}}, "undoped_seebeck_coefficient_microvolt_per_K": {"900 K": -88}, "undoped_seebeck_coefficient_with_scattering_by_density_of_states_microvolt_per_K": {"900 K": -335}, "undoped_seebeck_coefficient_by_axis_microvolt_per_K": {"a": {"900 K": -79}, "c": {"900 K": -106}}, "undoped_conductivity_over_relaxation_time_1e18_per_ohm_m_s": {"900 K": 0.0011}, "undoped_conductivity_over_relaxation_time_by_axis_1e18_per_ohm_m_s": {"a": {"900 K": 0.0011}, "c": {"900 K": 0.0012}}, "undoped_carriers_of_each_sign_per_cm3": {"900 K": 9800000000000000.0}, "fermi_level_below_the_valence_band_top_eV": {"300 K": [-0.08, -0.02, 0.05, 0.22], "600 K": [-0.24, -0.12, 0.01, 0.21], "900 K": [-0.42, -0.24, -0.06, 0.18]}, "conductivity_mass_in_electron_masses": {"300 K": [0.52, 0.52, 0.52, 0.53], "600 K": [0.53, 0.53, 0.53, 0.55], "900 K": [0.55, 0.55, 0.55, 0.58]}, "seebeck_mass_in_electron_masses": {"300 K": [1.6, 1.6, 1.7, 1.8], "600 K": [1.8, 1.8, 1.8, 1.8], "900 K": [1.8, 1.8, 1.8, 1.9]}, "highest_power_factor_over_relaxation_time_1e10_W_per_m_K2_s": {"300 K": 20, "600 K": 55, "900 K": 96}, "doping_at_that_power_factor_per_cm3": {"300 K": 3e+20, "600 K": 6e+20, "900 K": 1e+21}, "seebeck_coefficient_at_that_power_factor_microvolt_per_K": {"300 K": 116, "600 K": 137, "900 K": 144}, "gap_of_these_bands_eV": 1.54}, "ground_state": {"method": "r²SCAN", "program": "dft", "energy_above_hull_meV_per_atom": 10, "magnetic_order": "none"}, "notes_on_the_results": {"notes": ["The bands have a gap of 1.54 eV, against a gap of 1.56 eV without spin–orbit coupling.", "Within 0.3 eV of their top, the valence bands have maxima at Γ (one valley), at Γ (one valley, 0.02 eV lower) and at Γ (one valley, 0.08 eV lower).", "The undoped values hang on the gap, and the coefficient above all on the assumption that electrons and holes have the same relaxation time. At 900 K they hold only for a perfect crystal, since a real one's defects can outnumber so few carriers. At 300 and 600 K the gap is too wide for the sums to give them."], "on_the_method": {"known_error": "In our only tests with gaps over 1 eV in r²SCAN, on three oxides and TiCoSb, whose gaps reach 2.2 eV, it fell short of all 14 measured coefficients, typically by a third."}}, "run_times": {"this_property": ["r²SCAN+SOC single point with band energies, 4 runs (8 atoms, 75 k-points): from 10 s (bands at 39 k-points) to 31 s (bands at 256 k-points) on 16 vCPUs (AMD EPYC), summing to 76 s.", "BoltzTraP2, band interpolation and Boltzmann transport (8 atoms, 16 bands, 483 irreducible k-points): 31 s on 4 vCPUs (AMD EPYC).", "BoltzTraP2, band interpolation and search for valleys (8 atoms, 16 bands, 483 irreducible k-points): 35 s on 4 vCPUs (AMD EPYC).", "Together these used 25 vCPU-minutes."]}}